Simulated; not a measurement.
{"formula": "InTi4Te8", "space_group": "R-3m", "property": "magnetocrystalline anisotropy and orbital moments", "method": {"name": "r²SCAN with spin–orbit coupling, in the projected form, by second variation, summed by tetrahedra, without the spins' canting", "program": "dft", "known_error": "On 20 ferromagnetic metals in our tests, given their measured structures and orders, it had the measured easy direction for 16 and the anisotropy constant within a factor of two for 10, but another order can reverse its sign. r²SCAN has no unique form for spins that can tilt. On 60 random magnets with small cells, in the DFT code but with smearing, older PAW data and coarser k-meshes, the spin–orbit part in its multicollinear form, which we trust less, differed from the projected form's by a median of 21%, and had the other sign for 6."}, "notes": ["The anisotropy is for 0 K, and includes the dipolar energy. We haven't tested the orbital moments against measurements.", "An element's sites are numbered as they come in the structure."], "caution": "The crystal's structure or ground state is in some doubt; see the notes after the results.", "structure": {"cell": {"a": 7.654, "c": 22.822}, "sites": [["In", "3a", 0, 0, 0], ["Ti", "3b", 0, 0, 0.5], ["Ti", "9d", 0.5, 0, 0.5], ["Te", "6c", 0, 0, 0.2409], ["Te", "18h", 0.1654, 0.8346, 0.5738]], "relaxed_in": "r²SCAN+rVV10", "starting_structure": "a calculated one from the Alexandria database"}, "values": {"anisotropy_constant_MJ_per_m3": 0.057, "anisotropy_energy_meV_per_magnetic_atom": 0.14, "easy_axis": "c", "direction_is_clear_of_the_k_point_error": false, "orbital_moments_μB": {"spins along c": {"Ti1": -0.001, "Te2": 0.001}, "spins along a": {"Ti1": -0.011, "Te2": 0.002}}}, "ground_state": {"method": "r²SCAN+rVV10", "program": "dft", "energy_above_hull_meV_per_atom": 44, "magnetic_order": "ferromagnetic"}, "notes_on_the_results": {"notes": ["Spin–orbit coupling is added to the collinear state by second variation. In r²SCAN the spin moments within atomic spheres are Ti1 0.30, Ti2 0.10 μB.", "The easy axis comes out as c. Spins at right angles to it, along a, cost 0.138 meV per magnetic atom more, so K = 0.057 MJ/m³, to within about 0.074 from the k-points and how they are summed. K is too near its error, so which direction is easier isn't settled.", "In meV per magnetic atom, the energy along a less that along c is made of −0.036 from spin–orbit coupling in second variation with smearing, +0.174 from removing the smearing and −0.001 from the dipolar fields between the atoms (without a sample's shape). Half the change in each element's spin–orbit energy is In −0.004, Ti −0.008, Te −0.079. That splits what two elements cause together equally between them, and would add up to the first part if second order were exact. Here the shares add up to −0.091, which is far from it, so they are at best a rough guide to which element causes the anisotropy.", "Orbital moments are means over a site's atoms, projected on orthogonalised (Löwdin) atomic orbitals, in second variation, and positive where parallel to the atom's spin.", "The dipolar part is summed over the spin density of the run without spin–orbit coupling. It leaves out each atom's field on itself, taking an atom to be all the points that lie nearest to it. With touching spheres as the atoms, it would be +0.000 meV per magnetic atom, in place of −0.001.", "In its projected form, r²SCAN sees the spin density only along the direction that is being tested, so a tilt of the spins away from that direction has no exchange field. Symmetry lets the spins cant when they lie along some of these directions. The projected form leaves out the energy of that canting, which can exceed the whole anisotropy, and reverse its sign.", "By the DFT code's own check, second variation's spin–orbit part may be off even in sign, through terms of higher order in the coupling or too coarse a k-mesh.", "The finest k-mesh has 2,700 points. The directions' energies are summed on it by tetrahedra, which have no smearing but converge more slowly with the k-mesh. The density, the spin and orbital moments and the elements' shares have a Gaussian smearing of 0.1 eV. The PAW data and the cutoff, of 396 eV, are the defaults of the DFT code.", "The remaining notes are on the crystal's structure and ground state.", "DFT often gives a metal weak moments that the real one lacks, so this one's may not be real."]}, "run_times": {"this_property": ["r²SCAN single point (13 atoms, 100 k-points, spin-polarised): 59 s on 4 vCPUs (Intel Xeon).", "NumPy and SciPy, dipolar sum over the spin density: 18 s on 4 vCPUs (Intel Xeon).", "r²SCAN single point with force-theorem magnetic anisotropy, continued from the converged state, 2 runs (13 atoms, 100 k-points, spin-polarised): 6.0 min (800-point k-mesh for the non-self-consistent bands) and 11 min (2,700-point k-mesh for the non-self-consistent bands) on 4 vCPUs (Intel Xeon).", "Together these used 74 vCPU-minutes."]}}